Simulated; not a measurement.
{"formula": "CrMnRh6", "space_group": "P-6m2", "property": "orbital make-up of the electronic states", "method": {"name": "r²SCAN, with Löwdin's projections of the states", "program": "our DFT code", "known_error": "In our tests on 61 crystals, our DFT code and VASP agreed within 0.05 eV on a centre and 1 point on a share nine times in ten, but another choice of orbitals often changes a share by 10 to 60% of itself, and typically moves a centre by 0.1 eV, or by 0.3 for an early metal's d and 0.7 for a metal's p."}, "notes": ["Our DFT code projects the states on free atoms' orbitals, made orthogonal by Löwdin's method, and our own script averages over energy, so counts and shares are approximate.", "A shell's centre is the mean energy of the middle 80% of its filled states, over all its element's atoms, and its marks are the means around their 10% and 90% points. Its count includes its share of the bonds, so a formally empty shell has one too.", "Energies are from the Fermi level, and states are counted down to −12 eV, or −17 for Cr 3d. A shell may have gaps between its marks, so its centre is a mean and needn't be a level. Weight in a distant band can pull a mark far out, and the centre too.", "Densities of states are of both spins, and are converged to about 5%, except beside narrow peaks and in dips. Those at the Fermi level are averaged over about 0.1 eV, so beside a steep edge they take in its tail.", "The rest of the states lies in shells that aren't named, such as most elements' outer s, or in no orbital, as between the atoms. Most metals' empty p shells aren't projected on, so their neighbours' counts and shares take in part of that weight.", "The remaining notes are on the crystal's structure and ground state.", "r²SCAN puts the magnetic metals Cr, Fe and Co too low in energy beside many of their compounds, so one that has been made can seem unstable, most of all where that element is among its competing phases.", "r²SCAN can give a metal moments that are too large, or that the real one lacks, and can choose the wrong order."], "structure": {"cell": {"a": 5.404, "c": 4.306}, "sites": [["Cr", "1a", 0, 0, 0], ["Mn", "1d", "1/3", "2/3", 0.5], ["Rh", "3j", 0.5, 0.5, 0], ["Rh", "3k", 0.8353, 0.1647, 0.5]], "relaxed_in": "r²SCAN", "starting_structure": "a calculated one from the Open Quantum Materials Database"}, "values": {"filled_shells": {"Cr 3d": {"electrons_per_atom": 4.9, "centre_eV": -2.35, "lower_mark_eV": -4.9, "upper_mark_eV": -0.6}, "Mn 3d": {"electrons_per_atom": 5.5, "centre_eV": -2.78, "lower_mark_eV": -5.0, "upper_mark_eV": -0.7}, "Rh 4d": {"electrons_per_atom": 8.2, "centre_eV": -3.03, "lower_mark_eV": -5.3, "upper_mark_eV": -0.7}}, "states_at_the_fermi_level_per_eV_per_atom": 0.99, "mean_states_per_eV_per_atom_in_ranges_from_the_fermi_level": {"−1.5 to 0 eV": 1.2, "−0.3 to 0 eV": 1.0, "0 to 0.3 eV": 1.0, "0 to 1.5 eV": 0.84}, "shares_at_the_fermi_level_percent": {"Rh 4d": 74, "Cr 3d": 14, "Mn 3d": 6, "the rest": 6}, "states_at_the_fermi_level_per_eV_per_atom_of_its_element": {"Cr 3d": 1.08, "Mn 3d": 0.45, "Rh 4d": 0.99}}, "ground_state": {"method": "r²SCAN", "program": "our DFT code", "energy_above_hull_meV_per_atom": 22, "magnetic_order": "antiferromagnetic"}, "notes_on_the_results": {"notes": ["Within 1.5 eV of the Fermi level the density of states, per eV and atom and averaged over about 0.1 eV, is highest (1.38) at −0.85 eV. Within 1.5 eV of the Fermi level it is lowest (0.29) at +1.35 eV."]}, "run_times": {"this_property": ["Our DFT code, r²SCAN single point with density of states (32 atoms, 112 k-points, 672-point k-mesh for the density of states, spin-polarised): 30 min on 16 vCPUs (Intel Xeon)."]}}